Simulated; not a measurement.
{"formula": "MnCl2", "space_group": "R-3m", "property": "relaxed structure and ground state", "method": {"name": "PBE+D3", "program": "dft", "in_general": "The crystal is relaxed with density functional theory in a plane-wave PAW code, using PBE+D3, with spin. That is PBE, a GGA functional, with the D3(BJ) correction for dispersion forces. DFT starts from a learned potential's guess (PET-MAD or PET-OMat) where that lies near the starting structure, and from the starting structure too where the guess goes far. A few collinear magnetic orders are tried wherever a moment survives, and the relaxation keeps the starting symmetry unless such an order lowers it. All this is at 0 K, for perfectly ordered crystals, without zero-point energy, spin–orbit coupling or a Hubbard U."}, "caution": "Some of these results are doubtful; see the notes after them.", "structure": {"cell": {"a": 3.639, "c": 17.502}, "sites": [["Mn", "3a", 0, 0, 0], ["Cl", "6c", 0, 0, 0.2535]], "relaxed_in": "PBE+D3", "starting_structure": "a calculated one from the Alexandria database", "before_relaxation": {"space_group": "R-3m", "cell": {"a": 3.71, "c": 19.604}, "sites": [["Mn", "3a", 0, 0, 0], ["Cl", "6c", 0, 0, 0.263]]}}, "values": {"volume_Å3_per_atom": 22.3, "density_g_per_cm3": 3.12, "formation_energy_eV_per_atom": -1.239, "band_gap_eV": 2.06, "least_direct_gap_eV": 2.06, "magnetic_order": "antiferromagnetic", "net_spin_moment_μB_per_formula_unit": 0.0, "largest_atomic_spin_moment_μB": 4.32}, "notes_on_the_results": {"notes": ["Relaxed MnCl₂: space group R-3m, 3 atoms in the primitive cell, 22.30 Å³ per atom, 3.12 g/cm³", "Neighbours: Mn has 6 Cl at 2.52 Å [MnCl₆ octahedron]. Cl has 3 Mn at 2.52 Å. The shortest Mn–Mn distance is 3.64 Å.", "The strongest bonds, judged by their lengths, form layers, and the shortest contact between those is Cl–Cl at 3.70 Å.", "Formation energy: −1.239 eV per atom, from antiferromagnetic γ-Mn (space group I4/mmm, not its usual form) and Cl₂ molecules.", "D3's coefficients for Mn aren't steady in this crystal. As its lengths go from 85% to 102%, their change moves D3's energy by 97 meV per atom, by the program s-dftd3. In our tests of HSE06+D3, crystals in which it moved by over 8 meV per atom typically came out 2% larger in volume than in r²SCAN+rVV10, and others 3% smaller. So this cell and its energy may be false.", "Magnetism: antiferromagnetic, with no net moment. Spins are opposed in 2/3 of the Mn–Mn pairs at 3.64 Å. The spins form (110) layers 1.8 Å apart, two up and two down. The moments within atomic spheres, whose radii are about 0.4 of each atom's shortest bond and so grow with it, are Mn ±4.32, Cl ±0.03 μB.", "This is the lowest state found from ten collinear starts. On the structure relaxed from parallel spins, rougher runs with fewer k-points give the states these energies in meV per Mn, by the share of Mn–Mn pairs that are opposed: this order (2/3 at 3.66 Å, 1/3 at 6.20 Å and 1/3 at 6.34 Å), −22; 2/3 at 3.66 Å, 2/3 at 6.20 Å and 1/3 at 6.34 Å, −21; 2/3 at 3.66 Å, 1/3 at 6.20 Å and 2/3 at 6.34 Å, −20; 2/3 at 3.66 Å, 2/3 at 6.20 Å and 2/3 at 6.34 Å, −19.6; parallel, 0. With each relaxed and with the full k-points, this state lies 24 meV per Mn below parallel spins. The list leaves out further states, from −2.1 up.", "By our own fit to the orders' energies, the Mn–Mn pairs at 3.66 Å favour opposed spins, yet this order has 1/3 of them parallel. So a non-collinear order, which this search leaves out, is likely to be lower.", "This order shifts atoms by up to 0.03 Å, which is averaged out in the structure above. Before that averaging, Mn has 6 Cl (2 at 2.51, 2 at 2.52 and 2 at 2.54 Å).", "Band gap (PBE+D3): 2.06 eV, direct. That is in the zone of the magnetic cell, which is 4 times as large as the crystal's primitive cell and folds its bands."], "on_the_method": {"caveats": ["D3's coefficients for Mn aren't steady in this crystal. As its lengths go from 85% to 102%, their change moves D3's energy by 97 meV per atom, by the program s-dftd3. In our tests of HSE06+D3, crystals in which it moved by over 8 meV per atom typically came out 2% larger in volume than in r²SCAN+rVV10, and others 3% smaller. So this cell and its energy may be false.", "D3's coefficients change steeply with this crystal's size, which may have given it a false cell, energy, modulus or magnetic order."]}}, "run_times": {"this_calculation": ["The learned potential PET-OMat, first guess at the structure, which DFT may not use (3 atoms): 12 s on 4 vCPUs (AMD EPYC).", "PBE+D3 single point, 12 runs (spin-polarised): from 2 s (3 atoms, 108 k-points) to 20 s (6 atoms, 128 k-points, light settings) on 4 vCPUs, summing to 82 s.", "PBE+D3 relaxation, 4 runs (3 atoms, spin-polarised): from 7 s (675 k-points, 2 steps) to 12 s (108 k-points, 10 steps) on 4 vCPUs, summing to 36 s.", "PBE+D3 relaxation, 3 runs (spin-polarised): from 23 s (12 atoms, 40 k-points, 8 steps) to 41 s (12 atoms, 216 k-points, 2 steps) on 16 vCPUs, summing to 92 s.", "PBE+D3 single point with band energies, 3 runs (12 atoms, 216 k-points, spin-polarised): from 9 s (bands at 25 k-points) to 28 s (bands at 86 k-points) on 16 vCPUs, summing to 50 s.", "s-dftd3, D3 dispersion energies at several volumes (3 atoms): 1 s on 4 vCPUs (AMD EPYC).", "Together these used 47 vCPU-minutes."]}}